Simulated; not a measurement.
{"formula": "Ca2Au3Sn5", "space_group": "Cmc2_1", "property": "Mössbauer parameters", "of": {"nucleus": "197Au"}, "method": {"name": "r²SCAN", "program": "dft", "known_error": "Those of linear gold(I) were 11 to 38% too small, and those of square-planar gold(III) up to 1.9 mm/s off, most of all where the measured one is near zero."}, "notes": ["Spin–orbit coupling is left out, which can move the gradients at and beside Au and Sn. In our tests it moved some heavy elements' by next to nothing, and Bi's in Bi₂Se₃ by over half.", "The line was fitted to shifts from −1.47 to +2.45 mm/s, so one outside that range may be further off.", "The remaining notes are on the crystal's structure and ground state.", "r²SCAN puts grey tin, the reference for Sn, about 0.1 eV per atom too far below white tin, the metal (against the real difference in Mehl et al., arXiv:2010.07168). So a metal's formation energy can be about 0.1 eV too high for each Sn atom, as our fit to measured intermetallics also finds, with a wide scatter. That changes its energy above the hull only where elemental Sn is a competing phase."], "caution": "Some of these results are doubtful; see the notes after them.", "structure": {"cell": {"a": 4.53, "b": 27.44, "c": 7.802}, "sites": [["Ca", "4a", 0, 0.023, 0], ["Ca", "4a", 0, 0.3267, 0.0304], ["Au", "4a", 0, 0.1057, 0.7347], ["Au", "4a", 0, 0.2704, 0.5285], ["Au", "4a", 0, 0.4532, 0.7866], ["Sn", "4a", 0, 0.0985, 0.3678], ["Sn", "4a", 0, 0.206, 0.2354], ["Sn", "4a", 0, 0.2049, 0.8193], ["Sn", "4a", 0, 0.3808, 0.4951], ["Sn", "4a", 0, 0.4517, 0.1658]], "relaxed_in": "r²SCAN", "starting_structure": "a calculated one from the Alexandria database"}, "values": {"sites": {"Au1": {"isomer_shift_mm_per_s": null, "quadrupole_splitting_mm_per_s": 0.49, "Vzz_1e21_V_per_m2": 4.36, "asymmetry": 0.59, "Vzz_axis": "at 77° to its shortest bond (to Sn)"}, "Au2": {"isomer_shift_mm_per_s": null, "quadrupole_splitting_mm_per_s": 0.22, "Vzz_1e21_V_per_m2": 1.97, "asymmetry": 0.59, "Vzz_axis": "at 59° to its shortest bond (to Sn)"}, "Au3": {"isomer_shift_mm_per_s": null, "quadrupole_splitting_mm_per_s": 1.01, "Vzz_1e21_V_per_m2": 9.22, "asymmetry": 0.46, "Vzz_axis": "towards a neighbouring Sn"}}}, "ground_state": {"method": "r²SCAN", "program": "dft", "energy_above_hull_meV_per_atom": 68, "magnetic_order": "none"}, "notes_on_the_results": {"notes": ["The parameters are for atoms at rest. Velocities are for the γ ray of 77.3 keV. The splitting has the sign of eQVzz, for the ground level's tabulated quadrupole moment Q of +547 mb (Stone, IAEA, INDC(NDS)-0833, 2021). A site's number counts its element's sites in the structure's order.", "At Au1 the isomer shift comes out as +3.02 mm/s.", "At Au1, a coarser mesh of k-points changes the quadrupole splitting by 0.03 mm/s.", "At Au2 the isomer shift comes out as +2.51 mm/s.", "At Au3 the isomer shift comes out as +3.41 mm/s.", "By Löwdin's projections in the DFT code, Au1's d orbitals hold 9.61 electrons, and dxy + dx²−y² − (dxz + dyz)/2 − dz² is −0.01, with z along the axis of Vzz; Au2's d orbitals hold 9.59 electrons, and dxy + dx²−y² − (dxz + dyz)/2 − dz² is −0.02, with z along the axis of Vzz; Au3's d orbitals hold 9.62 electrons, and dxy + dx²−y² − (dxz + dyz)/2 − dz² is 0.00, with z along the axis of Vzz. These counts move charge from anions to cations, so they compare only between sites with like neighbours, and to about 0.03 electron. A positive imbalance makes Vzz more positive, but uneven p orbitals, which aren't counted, often outweigh it.", "The isomer shift is against a source in Pt, from the density at the nucleus by a straight line that is fitted to the measured shifts of 12 sites. It misses those by nearly a fifth of their range, so the shift isn't given as a value."]}, "run_times": {"this_property": ["r²SCAN single point with electric field gradients (20 atoms, 450 k-points): 3.2 min on 16 vCPUs (Intel Xeon).", "r²SCAN single point with electric field gradients on a coarser k-mesh as a check (20 atoms, 288 k-points): 4.7 min on 4 vCPUs (Intel Xeon).", "r²SCAN single point (20 atoms, 288 k-points): 2.1 min on 16 vCPUs (Intel Xeon).", "Together these used 1.7 vCPU-hours."]}}